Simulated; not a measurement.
{"formula": "CsRbSnS3", "space_group": "C2/m", "property": "Mössbauer parameters", "of": {"nucleus": "119Sn"}, "method": {"name": "r²SCAN+rVV10", "program": "dft", "known_error": "In our tests its isomer shifts missed 27 measured ones by 0.12 mm/s on average, and its splittings were typically a quarter off, and too large for tin(II)."}, "notes": ["The parameters are for atoms at rest. Velocities are for the γ ray of 23.87 keV. The splitting has the sign of eQVzz, for the excited level's tabulated quadrupole moment Q of −132 mb (Stone, IAEA, INDC(NDS)-0833, 2021).", "The isomer shift is against CaSnO₃ or SnO₂, from the density at the nucleus by a straight line that is fitted to the measured shifts of 27 sites. How well it ranks similar crystals hasn't been tested.", "Spin–orbit coupling is left out, which can move the gradients at and beside Sn. In our tests it moved some heavy elements' by next to nothing, and Bi's in Bi₂Se₃ by over half.", "Where the asymmetry is near 1, the signs and Vzz's axis say little.", "The remaining notes are on the crystal's structure and ground state.", "The gap in r²SCAN+rVV10 is typically 20 to 30% too narrow, by our tests."], "structure": {"cell": {"a": 14.098, "b": 7.1, "c": 10.108, "beta": 126.68}, "sites": [["Cs", "4i", 0.1918, 0, 0.8173], ["Rb", "4i", 0.4198, 0, 0.6403], ["Sn", "4i", 0.1272, 0, 0.1951], ["S", "4g", 0, 0.2549, 0], ["S", "4i", 0.1223, 0, 0.4219], ["S", "4i", 0.3108, 0, 0.2417]], "relaxed_in": "r²SCAN+rVV10", "starting_structure": "a calculated one, made by putting other elements into a structure from the Materials Project or the Crystallography Open Database and relaxing it with the learned potential PET-OMat"}, "values": {"sites": {"Sn": {"isomer_shift_mm_per_s": 1.29, "quadrupole_splitting_mm_per_s": 1.37, "Vzz_1e21_V_per_m2": -14.6, "asymmetry": 0.9, "Vzz_axis": "at 28° to its shortest bond (to S)"}}}, "ground_state": {"method": "r²SCAN+rVV10", "program": "dft", "energy_above_hull_meV_per_atom": 0, "magnetic_order": "none"}, "notes_on_the_results": {"notes": ["By Löwdin's projections, Sn's valence shell holds 1.14 s and 2.02 p electrons, of which the p orbital along the axis of Vzz holds 0.70 electrons, and the two across it 0.66 each on average. These counts move charge from anions to cations, so they compare only between sites with like neighbours, and to about 0.03 electron. In our tests an imbalance of under 0.2 electron followed the gradient poorly. In a few test crystals an s electron was worth about +3.6 mm/s of shift, and a p electron −0.4."]}, "run_times": {"this_property": ["r²SCAN+rVV10 single point with electric field gradients (12 atoms, 108 k-points): 22 s on 16 vCPUs (Intel Xeon).", "r²SCAN+rVV10 single point (12 atoms, 108 k-points): 17 s on 16 vCPUs (Intel Xeon).", "Together these used 10 vCPU-minutes."]}}